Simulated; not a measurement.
{"formula": "Ag2MgSbS4", "space_group": "I-4", "property": "electric field gradients and quadrupole couplings", "method": {"name": "r²SCAN+rVV10", "program": "dft", "known_error": "In our tests on 74 crystals, none a known magnet or with a U, 83 quadrupole couplings lay typically 10% from the measured ones, but small ones can be far off, and in four salts with nearly degenerate d orbitals Fe's Mössbauer splittings were mostly 1.6 to 3 times too large."}, "notes": ["The gradients are for atoms at rest. Vzz is the tensor's principal value of largest size. A coupling is the size of eQVzz/h, for the isotope's tabulated quadrupole moment Q (Stone, IAEA, INDC(NDS)-0833, 2021). A site's number counts its element's sites in the structure's order.", "Spin–orbit coupling is left out, which can move the gradients at and beside Sb. In our tests it moved some heavy elements' by next to nothing, and Bi's in Bi₂Se₃ by over half.", "The gradients are those of the magnetic state, whose order, uneven filling of the orbitals or slight distortion can give a site a gradient or an asymmetry that the structure's symmetry forbids. Where it makes a site's atoms differ, the largest is given. An NQR line leaves out the hyperfine field of that order, which would split it."], "caution": "Some of these results are doubtful; see the notes after them.", "structure": {"cell": {"a": 5.848, "c": 11.333}, "sites": [["Ag", "2a", 0, 0, 0], ["Ag", "2c", 0, 0.5, 0.25], ["Mg", "2b", 0, 0, 0.5], ["Sb", "2d", 0, 0.5, 0.75], ["S", "8g", 0.2414, 0.245, 0.6222]], "relaxed_in": "r²SCAN+rVV10", "starting_structure": "a calculated one from the Alexandria database"}, "values": {"sites": {"Ag1": {"Vzz_1e21_V_per_m2": 0.56, "asymmetry": 0.0}, "Ag2": {"Vzz_1e21_V_per_m2": 3.42, "asymmetry": 0.0}, "Mg": {"Vzz_1e21_V_per_m2": -0.04, "asymmetry": 0.0, "isotope": "25Mg", "quadrupole_coupling_size_MHz": 0.208, "highest_NQR_line_MHz": 0.062}, "Sb": {"Vzz_1e21_V_per_m2": -1.28, "asymmetry": 0.0, "Vzz_axis": "along c", "isotope": "121Sb", "quadrupole_coupling_size_MHz": 16.8, "highest_NQR_line_MHz": 5.03}, "S": {"Vzz_1e21_V_per_m2": 11.5, "asymmetry": 0.13, "isotope": "33S", "quadrupole_coupling_size_MHz": 19.3, "highest_NQR_line_MHz": 9.67}}}, "ground_state": {"method": "r²SCAN+rVV10", "program": "dft", "energy_above_hull_meV_per_atom": 136, "magnetic_order": "ferromagnetic", "kind_of_order_is_decided_in_this_method": false}, "notes_on_the_results": {"notes": ["By Löwdin's projections, Sb's p orbital along the axis of Vzz holds 0.80 electrons, and the two across it 0.78 each on average. These counts move charge from anions to cations, so they compare only between sites with like neighbours, and to about 0.03 electron. In our tests an imbalance of under 0.2 electron followed the gradient poorly.", "At Ag1, Ag2, Mg and S, a coarser mesh of k-points may change the gradient by up to a quarter, or by 0.04 × 10²¹ V/m² where it is small.", "The remaining notes are on the crystal's structure and ground state.", "The magnetic order is undecided, since no order with opposed spins was tried. DFT often gives a metal weak moments that the real one lacks, so this one's may not be real."]}, "run_times": {"this_property": ["r²SCAN+rVV10 single point with electric field gradients, 2 runs (8 atoms, spin-polarised): 31 s (972 k-points) and 77 s (2,000 k-points) on 16 vCPUs (AMD EPYC).", "r²SCAN+rVV10 single point (8 atoms, 432 k-points, spin-polarised): 22 s on 16 vCPUs (AMD EPYC).", "Together these used 35 vCPU-minutes."]}}